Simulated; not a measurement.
{"formula": "Ca2PtGeSi2", "space_group": "Fmmm", "property": "Bader charges", "method": {"name": "r²SCAN, with Bader's analysis of the density", "program": "our DFT code", "known_error": "In our tests on over 100 crystals, our DFT code's and VASP's mean charges of an element differed by 0.01 e in the median, and by about 0.3 e at most, in perchlorates, where our DFT code's match a calculation with all the electrons."}, "notes": ["A Bader charge is not an oxidation state: in a salt it's usually smaller, and in an alloy it also counts how the atoms share the space.", "Our own script averages the atoms' charges, and gives any maximum of the density on a bond between two like atoms of a non-metal or metalloid to those atoms.", "Electrons between the atoms, as in an electride, count as an atom's unless the density has a maximum there.", "The values leave out spin–orbit coupling."], "values": {"mean_charges_e": {"Ca": 1.44, "Pt": -1.8, "Ge": -0.72, "Si": -0.18}, "mean_basin_volumes_Å3": {"Ca": 13.9, "Pt": 30.7, "Ge": 25.1, "Si": 21.8}}, "structure": {"cell": {"a": 8.228, "b": 8.655, "c": 14.285}, "sites": [["Ca", "8f", 0.25, 0.25, 0.25], ["Ca", "8h", 0, 0.2457, 0], ["Pt", "8i", 0, 0, 0.1638], ["Ge", "8i", 0, 0, 0.3353], ["Si", "16n", 0.2457, 0, 0.082]], "relaxed_in": "r²SCAN", "starting_structure": "a calculated one from the Open Quantum Materials Database"}, "ground_state": {"method": "r²SCAN", "program": "our DFT code", "energy_above_hull_meV_per_atom": 9, "magnetic_order": "none"}, "run_times": {"this_property": ["Our DFT code, r²SCAN single point with Bader charges (12 atoms, 360 k-points): 11 s on 16 vCPUs (AMD EPYC)."]}}